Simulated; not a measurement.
{"formula": "Ba3MgTa2O9", "space_group": "P-3m1", "property": "point defect", "of": {"defect": "La on Ba's site", "site": ["Ba", "1a", 0, 0, 0]}, "method": {"name": "HSE06 supercell at one k-point, with the atoms held where r²SCAN left them after a search in PBEsol, and corrected for its size", "program": "VASP 6.6.1, with our DFT code for the band gap and the permittivities, and pydefect 0.10.1 for the correction"}, "notes": ["Charges from +1 to −1 were calculated, in a supercell of 90 atoms whose images lie 10.0 Å apart. There, at one mean-value k-point, away from Γ, VASP relaxed eleven defect structures with PBEsol, and then, with r²SCAN, the best at each charge that the defect held. A relaxation stops, often at its first step in the second functional, once it is predicted to gain under 4 meV more in the first or 8 meV in the second, and that gain is counted. One that runs out of steps may have up to 50 meV left. The size correction (after Kumagai and Oba) uses a static permittivity of 23 to 30 by axis. Of two sites it is on the one that is lowest at a charge of +1, by 0.04 eV in PBEsol. Its other charges were started only there, and on another site its levels may differ.", "Only the nearest neighbours are listed, so longer bonds may be left out.", "In such a compound of Ta, HSE06's gap may be too wide as well as too narrow, and the levels' depths err with it.", "The remaining notes are on the crystal's structure and ground state.", "In a wide-gap oxide of Ti, V, Nb, Ta, Mo or W, the gap in r²SCAN is typically 0 to 15% below the measured edge of absorption, by our tests."], "caution": "Some of these results are doubtful; see the notes after them.", "values": {"host_band_gap_eV": 4.86, "stable_charges": null, "transition_levels": [{"charges": "+1/0", "above_valence_band_eV": null, "below_conduction_band_eV": null}]}, "structure": {"cell": {"a": 5.781, "c": 7.103}, "sites": [["Ba", "1a", 0, 0, 0], ["Ba", "2d", "1/3", "2/3", 0.3363], ["Mg", "1b", 0, 0, 0.5], ["Ta", "2d", "1/3", "2/3", 0.823], ["O", "3e", 0.5, 0, 0], ["O", "6i", 0.1719, 0.8281, 0.6752]], "relaxed_in": "r²SCAN", "starting_structure": "a measured one from the Crystallography Open Database"}, "ground_state": {"method": "r²SCAN", "program": "our DFT code", "energy_above_hull_meV_per_atom": 0, "magnetic_order": "none"}, "notes_on_the_results": {"notes": ["VASP then ran HSE06 on three of the defect's structures and on the perfect cell, with the atoms held. Those are the states that were stable in r²SCAN or might become so, with any other spin that lay lowest in PBEsol but that neither of the two could hold, and the hybrid hasn't tested any other charge. The valence-band top is the perfect cell's highest level, moved by r²SCAN's step from its k-point to the true top, and the gap of 4.9 eV is HSE06's by our DFT code. These values leave out spin–orbit coupling, which narrows the ground state's gap by 0.09 eV.", "The study in r²SCAN has these doubts. At a charge of 0 the electron settles on La, whose empty 4f levels r²SCAN puts too low, so that charge's energy and levels aren't settled. The hybrid ran only on its structures, so a level beside a charge of 0 isn't settled here either.", "As the Fermi level rises through the gap, the defect's charge seems to go from +1 to 0. (+1/0) isn't settled: at a charge of 0, the study in r²SCAN, with self-interaction taken out, traps its electron, and the hybrid binds it less than that study does, and by under 0.6 eV if at all, on a structure from that study. It isn't known whether the defect can turn negative.", "Counting from the valence-band top, the study from r²SCAN's energies, in the same gap, has (+1/0) at 4.42 eV. That study's energy at a charge of 0 isn't plain r²SCAN's, whose self-interaction tends to spread a carrier. The trapped electron's energy is taken from its orbital, as calculated in the same structure without that carrier. Not all of that study's levels are settled.", "At a charge of +1, it has 12 O at 2.71 to 2.87 Å, where Ba had 12 O at 2.88 Å.", "With self-interaction taken out, the study in r²SCAN traps an electron 0.44 eV from the conduction-band bottom, at a charge of 0. Methods can differ by half an eV or more on such a carrier, even on one structure.", "Where La has a partly filled d or f shell, its levels are less sure, since its structures and spins come from semilocal functionals, and a hybrid too can misplace such a shell. At a charge of −1 the extra electrons spread widely from each of the search's usual starting structures that settled in PBEsol, whose conduction band lies too low. So four distorted starting structures were relaxed again at a k-point where that band lies 0.14 eV higher. None gave a settled structure with those electrons localised in the gap. A DX centre isn't ruled out.", "These further numbers aren't settled. A state at a charge of 0 isn't counted, since a carrier is bound less than in r²SCAN with its self-interaction taken out. If it is counted, then by HSE06's own states, at +1 and 0, (+1/0) lies 0.09 eV below the conduction-band bottom.", "No starting structure put a second electron into the first one's distortion, so a state with two may lie lower than any here, which would deepen its level or add one."], "on_the_method": {"known_error": "Twenty donors' levels were 0.13 eV from measured ones on average, but the eight deeper than 0.1 eV were 0.3 off and the worst 1.2."}}, "run_times": {"this_property": ["Our DFT code, r²SCAN single point (15 atoms, 4×4×4 k-mesh): 9 s on 4 vCPUs (AMD EPYC).", "Our DFT code, HSE06 single point with band energies (15 atoms, 36 k-points, bands at 1 k-point): 26 s on 16 vCPUs (AMD EPYC).", "Our DFT code, r²SCAN single point with band energies (15 atoms, 100 k-points, bands at 4 k-points): 12 s on 4 vCPUs (AMD EPYC).", "Our DFT code, r²SCAN DFPT Γ-point phonons, permittivity and Born charges with their ground state (15 atoms, 4×4×4 k-mesh, further k-points of its own for the field's response): 30 s on 16 vCPUs (AMD EPYC).", "pydefect, finite-size charge corrections, 18 runs: 2 to 5 s each on 4 vCPUs (AMD EPYC), summing to 44 s.", "Its runs, timed or not, include those on the perfect crystal, and the semilocal search for the defect's structures."]}}